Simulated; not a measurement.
{"title": "Diffusion of B through TiC, as an interstitial", "series": ["B in conducting carbides, between the sites", "Light impurities in TiC, between the sites"], "method": "Plane-wave PAW DFT in VASP 6.6.1, in a neutral periodic cell of the ideal crystal, of fixed size, with no spin–orbit coupling. The supercells have no spin, though PBEsol tested the guest's main structures for a moment. The learned potentials PET-OMat-S 1.0 and PET-MAD-S 1.6 proposed structures and shaped the optimiser's steps, and give none of the values. r²SCAN relaxed them with quicker settings: a coarse 2×2×2 k-mesh, a smearing of 0.2 eV, a cutoff of 400 eV, and softer PAW datasets, some with fewer semicore shells. Those also gave the guest's force constants, by central differences with the host held still. Its final energies are single points at 500 eV, with the recommended or harder datasets, on a 5×5×5 mesh in the coarse mesh's density (Harris's energy), extrapolated from a smearing of 0.1 eV to none. For those each structure was given any symmetry that it had within 0.1 Å, and stretched to those datasets' lattice, which was relaxed at 800 eV. r²SCAN+rVV10, PBEsol and RPBE gave single points at those structures on the coarse mesh, stretched to each one's own lattice (for r²SCAN+rVV10 only to first order, by the pressure), and take r²SCAN's correction for the mesh and its force constants. Each relaxed its own gases and elements.", "search": "Between them the potentials found 15 forms and tried 47 paths. r²SCAN's runs on those that could matter numbered 5 for single points, 1 for relaxations and 1 for searches for saddles. Each new saddle that converged was followed down to its ends. Twenty random cases were searched again, harder and from another seed but with the same potentials. They gave no path that was over 0.02 eV (1%) lower. The guest may push out a host atom that stays near, but the crystal has no other defect. In a real film, grain boundaries are often much faster than the lattice.", "definitions": "A migration barrier is the highest saddle of the lowest path found on which the guest can travel without end in those directions, over its lowest form. Directions are on the conventional cell's three axes. The diffusivity is a lone interstitial's, from harmonic transition-state theory for each hop found, summed over the crystal's network of them. It counts only the guest's own vibrations, and leaves out the host's, tunnelling, recrossing, expansion, melting and changes of phase. The theory fails where a barrier is under a few kT, and an error of 0.1 eV is 0.75 decades at 400 °C. The activation energy and D₀ are those of the tangent to ln D against 1/kT. The permeability is the interstitials' steady flux times a film's thickness, with 1 bar of each named gas on one side and no guest on the other. It assumes a dilute solution, surfaces in equilibrium with the gases, and that no compound of the guest forms, so under a reactive gas it's only a coefficient, to be scaled down to the guest's real activity. A relaxation volume is the defect's swelling of the crystal at a fixed shape: the rise in the cell's pressure times its volume, over the bulk modulus for an even scaling of the perfect crystal. A free crystal's can differ much where the crystal is anisotropic or its atoms shift under pressure, and a small one even in sign. The strain energy is roughly what the even swelling would release, and hasn't been taken off.", "known_errors": "The main method was set against measurements of B, C, N or O in compounds: 1 of its activation energies was off by 8% (0.17 eV too high). That had too few cases for a verdict. Any other quantity here is unchecked. In tests, a still finer mesh moved barriers by up to 0.04 eV (3%) in eight cases, harder datasets at 600 eV by up to 0.01 eV (1%) in six, and a self-consistent density by as much in five. The fine mesh's own correction can be 0.2 eV (about 10%), so the path that the coarse one chose may not be quite the lowest. The cell's size wasn't tested. Relaxation volumes come from the coarse mesh, and were up to 12% off for five interstitials, and probably about 20% for copper's vacancy, though one doubtful test gave 50%. A hop that seemed to lie well under the highest had only one single point, which can miss its top.", "host": {"name": "TiC", "structure": "rock salt", "space_group": "Fm-3m (225)", "r²SCAN lattice constants, Å": [4.333, 4.333, 4.333], "r²SCAN bulk modulus, under a uniform stretch with no relaxation, GPa": 262, "supercell": "128 sites, about 12 Å or more from their images", "formation energy, eV per atom": {"r²SCAN": -1.03, "r²SCAN+rVV10": -1.05, "PBEsol": -0.92, "RPBE": -0.87}, "r²SCAN mean Bader charges, e": {"Ti": 1.76, "C": -1.76}}, "traps": "In r²SCAN, the C vacancy binds this guest by 1.48 eV. In r²SCAN, the Ti vacancy binds this guest by 3.07 eV. That vacancy isn't a plain one: when alone a host atom leaves its site, and with the guest a host atom leaves its site. With vacancies in equilibrium, r²SCAN has at most about 10^-5 of the guests as interstitials at 400 °C. So a measured diffusivity would be that much lower, unless the guest moves faster with vacancies, which wasn't calculated. Such traps lower the effective diffusivity, but not the steady permeation by interstitials.", "values": {"migration barrier in all three dimensions, eV": {"static": {"r²SCAN": 1.28, "r²SCAN+rVV10": 1.33, "PBEsol": 1.56, "RPBE": 1.29}, "with zero-point energies": {"r²SCAN": 1.29, "r²SCAN+rVV10": 1.33, "PBEsol": 1.56, "RPBE": 1.3}}, "agreement": "r²SCAN, r²SCAN+rVV10, PBEsol and RPBE put the lowest static barrier from 1.28 to 1.56 eV, a spread of 22% of r²SCAN's value.", "diffusivity": {"log₁₀ D, with D in m²/s": {"100 °C": {"r²SCAN": -23.9, "r²SCAN+rVV10": -24.5, "PBEsol": -27.6, "RPBE": -24.1}, "400 °C": {"r²SCAN": -16.1, "r²SCAN+rVV10": -16.4, "PBEsol": -18.1, "RPBE": -16.1}, "800 °C": {"r²SCAN": -12.4, "r²SCAN+rVV10": -12.7, "PBEsol": -13.7, "RPBE": -12.5}}, "activation energy at 400 °C, eV": {"r²SCAN": 1.3, "r²SCAN+rVV10": 1.34, "PBEsol": 1.58, "RPBE": 1.31}, "log₁₀ D₀ at 400 °C, with D₀ in m²/s": {"r²SCAN": -6.3, "r²SCAN+rVV10": -6.3, "PBEsol": -6.3, "RPBE": -6.3}}, "log₁₀ of the permeability, in atoms m⁻¹ s⁻¹": {"under B₂H₆ and H₂": {"100 °C": {"r²SCAN": -15.5, "r²SCAN+rVV10": -15.1, "PBEsol": -15.1, "RPBE": -13.3}, "400 °C": {"r²SCAN": 3.7, "r²SCAN+rVV10": 3.9, "PBEsol": 3.9, "RPBE": 5.0}, "800 °C": {"r²SCAN": 12.7, "r²SCAN+rVV10": 12.9, "PBEsol": 12.8, "RPBE": 13.5}}}}, "the lowest form, in r²SCAN": {"form": "The guest lies 1.88 Å from the nearest site, which is one of Ti.", "guest's nearest atoms' distances, Å": {"C": [1.74, 1.74, 1.74, 1.74], "Ti": [2.11, 2.11, 2.11, 2.11]}, "guest's Bader charge, e": 1.0, "guest's Bader volume, Å³": 3.7, "quanta of the guest's vibrations, meV": [85, 85, 85], "relaxation volume, Å³": 6.1, "strain energy of the fixed cell, eV": 0.02, "atoms around the guest (x y z from it, Å)": "C -1.00 -1.00 -1.00; C -1.00 1.00 1.00; C 1.00 -1.00 1.00; C 1.00 1.00 -1.00; Ti -1.22 -1.22 1.22; Ti -1.22 1.22 -1.22; Ti 1.22 -1.22 -1.22; Ti 1.22 1.22 1.22"}, "the highest saddle for travel in all three dimensions, in r²SCAN": {"on a hop in which": "the guest moves 2.17 Å", "form": "The guest lies 1.53 Å from the nearest site, which is one of C.", "guest's nearest atoms' distances, Å": {"C": [1.46, 1.46]}, "guest's Bader charge, e": 1.24, "guest's Bader volume, Å³": 3.7, "quanta of the guest's vibrations across the path, meV": [121, 144], "relaxation volume, Å³": 9.6, "strain energy of the fixed cell, eV": 0.06, "atoms around the guest (x y z from it, Å)": "C -1.03 -1.03 0.00; C 1.03 1.03 0.00; Ti -1.38 1.38 0.00; Ti 1.38 -1.38 0.00; Ti -1.07 -1.07 2.17; Ti -1.07 -1.07 -2.17; Ti 1.07 1.07 2.17; Ti 1.07 1.07 -2.17; C -1.12 1.12 2.17; C 1.12 -1.12 2.17; C 1.12 -1.12 -2.17; C -1.12 1.12 -2.17; Ti -3.30 -1.07 0.00; Ti -1.07 -3.30 0.00; Ti 1.07 3.30 0.00; Ti 3.30 1.07 0.00"}, "path": {"about": "These hops can be repeated without end, with any steps between forms that differ by under 0.35 Å, which are taken to have no barrier and aren't listed. Energies here are r²SCAN's with the quicker settings, which can be 0.1 eV or more off, over form A, which is the lowest. A form with no energy wasn't fully relaxed in DFT, and its shape may be a learned potential's.", "forms": {"A": {"energy, eV": 0.0, "form": "The guest lies 1.88 Å from the nearest site, which is one of Ti.", "guest's nearest atoms' distances, Å": {"C": [1.74, 1.74, 1.74, 1.74], "Ti": [2.11, 2.11, 2.11, 2.11]}}}, "hops": [{"from": "A", "to": "A", "in which": "the guest moves 2.17 Å", "top, eV": 1.34}]}, "run_times": ["a perfect crystal, relaxed in r²SCAN in VASP, 5 runs (2 to 12 atoms): 58 to 417 s each on 32 vCPUs (AMD EPYC, Intel Xeon).", "a perfect crystal, relaxed in PBEsol in VASP, 4 runs (2 to 12 atoms): 49 to 209 s each on 32 vCPUs (AMD EPYC, Intel Xeon).", "a perfect crystal, relaxed in RPBE in VASP, 4 runs (2 to 12 atoms): 35 to 324 s each on 32 vCPUs (AMD EPYC, Intel Xeon).", "a perfect crystal, relaxed in r²SCAN+rVV10 in VASP, 4 runs (2 to 12 atoms): 68 to 400 s each on 32 vCPUs (AMD EPYC, Intel Xeon).", "a reference gas, relaxed in r²SCAN in VASP, with its vibrations, 2 runs (2 to 8 atoms): 197 to 926 s each on 16 vCPUs (AMD EPYC).", "a reference gas, relaxed in PBEsol in VASP, with its vibrations, 2 runs (2 to 8 atoms): 195 to 347 s each on 16 vCPUs (AMD EPYC).", "a reference gas, relaxed in RPBE in VASP, with its vibrations, 2 runs (2 to 8 atoms): 90 to 338 s each on 16 vCPUs (AMD EPYC).", "a reference gas, relaxed in r²SCAN+rVV10 in VASP, with its vibrations, 2 runs (2 to 8 atoms): 550 to 2,376 s each on 16 vCPUs (AMD EPYC).", "single points in r²SCAN and r²SCAN+rVV10 in VASP, with Bader charges by critic2, and r²SCAN's levels on the fine mesh, 3 runs (128 to 129 atoms): 2,370 to 3,921 s each on 32 vCPUs (AMD EPYC, Intel Xeon).", "a PBEsol single point in VASP, on the coarse mesh, 3 runs (128 to 129 atoms): 864 to 1,112 s each on 16 vCPUs (AMD EPYC).", "a RPBE single point in VASP, on the coarse mesh, 3 runs (128 to 129 atoms): 947 to 1,102 s each on 16 vCPUs (AMD EPYC, Intel Xeon).", "a search for forms and paths with the learned potential PET-OMat-S 1.0, which only proposes structures (129 atoms): 562 s on 8 vCPUs (AMD EPYC).", "a search for forms and paths with the learned potential PET-MAD-S 1.6, which only proposes structures (129 atoms): 543 s on 8 vCPUs (AMD EPYC).", "the choice of the next runs, with any further paths from the learned potential PET-OMat-S 1.0, 3 runs: 2 to 3 s each on 4 vCPUs (AMD EPYC, Intel Xeon).", "a r²SCAN single point in VASP, to screen a proposed structure, 5 runs (129 atoms): 783 to 1,069 s each on 16 vCPUs (AMD EPYC).", "a r²SCAN relaxation in VASP, with the guest's force constants (129 atoms): 2,327 s on 32 vCPUs (AMD EPYC).", "a r²SCAN search for a saddle in VASP, with the guest's force constants and a descent to its ends (129 atoms): 2,409 s on 32 vCPUs (AMD EPYC).", "PBEsol single points in VASP, with and without spin, 2 runs (129 atoms): 1,771 to 1,901 s each on 16 vCPUs (AMD EPYC)."]}